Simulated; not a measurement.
{"formula": "AgNO3", "space_group": "R3m", "property": "Seebeck coefficient against doping and temperature", "of": {"carriers": "electrons"}, "method": {"name": "Boltzmann equation at a constant relaxation time, on HSE06's bands with spin–orbit coupling, as our own script fitted them to its levels and r²SCAN's", "program": "The DFT code and BoltzTraP2 26.3.1", "known_error": "In our only tests with gaps over 1 eV in r²SCAN, on three oxides and TiCoSb, whose gaps reach 2.2 eV, it fell short of all 14 measured coefficients, typically by a third."}, "notes": ["BoltzTraP2 interpolated the bands from 150 k-points that symmetry leaves distinct, and misses further points near the edges by about 1 meV.", "Each mass is that of one parabolic band with as many electrons and the same conductivity or Seebeck coefficient.", "The values without an axis are for grains of all orientations side by side.", "While one sign of carrier conducts, the coefficient depends on how the relaxation time changes with energy, and not on its length. The second set of values has scattering in proportion to the density of states, which in doped crystals missed measurements by more, nearly always falling short, and sometimes had the wrong sign.", "The highest power factor is sought among the dopings of 10¹⁷ to 10²¹ per cm³ that give the coefficient the carriers' own sign, and leave the Fermi level within 0.5 eV of the gap.", "Doping only moves the Fermi level in the static crystal's bands, which is crude at 10²¹ per cm³. Phonon drag and polarons are left out, and whether the crystal can be so doped or so heated isn't calculated.", "The remaining notes are on the crystal's structure and ground state.", "A real form can lie above another if it is made at high pressure or temperature. DFT can also misrank two forms, as r²SCAN puts rutile above anatase, and hcp Co above bcc.", "r²SCAN puts Cu's and Ag's filled d levels too high, so such a compound's gap is typically 0.8 to 1.5 eV too narrow, and can close."], "values": {"net_doping_per_cm3": [1e+18, 1e+19, 1e+20, 1e+21], "seebeck_coefficient_microvolt_per_K": {"300 K": [-511, -315, -138, -40], "600 K": [-606, -408, -219, -78], "900 K": [-664, -466, -272, -111]}, "seebeck_coefficient_with_scattering_by_density_of_states_microvolt_per_K": {"300 K": [-458, -264, -98, -19], "600 K": [-550, -353, -167, -41], "900 K": [-604, -406, -215, -65]}, "seebeck_coefficient_by_axis_microvolt_per_K": {"a": {"300 K": [-512, -316, -139, -40], "600 K": [-607, -410, -220, -78], "900 K": [-665, -467, -273, -111]}, "c": {"300 K": [-505, -309, -131, -34], "600 K": [-594, -396, -206, -69], "900 K": [-648, -451, -257, -102]}}, "conductivity_over_relaxation_time_1e18_per_ohm_m_s": {"300 K": [0.03, 0.3, 3.0, 26], "600 K": [0.029, 0.29, 2.9, 26], "900 K": [0.028, 0.28, 2.8, 25]}, "conductivity_over_relaxation_time_by_axis_1e18_per_ohm_m_s": {"a": {"300 K": [0.042, 0.42, 4.1, 37], "600 K": [0.04, 0.4, 4.0, 36], "900 K": [0.039, 0.39, 3.8, 36]}, "c": {"300 K": [0.0079, 0.079, 0.74, 5.2], "600 K": [0.007, 0.07, 0.67, 5.1], "900 K": [0.0063, 0.063, 0.61, 4.9]}}, "fermi_level_above_the_conduction_band_bottom_eV": {"300 K": [-0.09, -0.03, 0.06, 0.28], "600 K": [-0.23, -0.11, 0.02, 0.27], "900 K": [-0.4, -0.22, -0.03, 0.25]}, "conductivity_mass_in_electron_masses": {"300 K": [0.93, 0.93, 0.95, 1.1], "600 K": [0.97, 0.97, 0.98, 1.1], "900 K": [1.0, 1.0, 1.0, 1.1]}, "seebeck_mass_in_electron_masses": {"300 K": [1.1, 1.2, 1.2, 1.3], "600 K": [1.2, 1.2, 1.2, 1.3], "900 K": [1.2, 1.2, 1.3, 1.4]}, "highest_power_factor_over_relaxation_time_1e10_W_per_m_K2_s": {"300 K": 5.7, "600 K": 17, "900 K": 31}, "doping_at_that_power_factor_per_cm3": {"300 K": 1e+20, "600 K": 4e+20, "900 K": 8e+20}, "seebeck_coefficient_at_that_power_factor_microvolt_per_K": {"300 K": -128, "600 K": -123, "900 K": -126}, "gap_of_these_bands_eV": 3.46}, "structure": {"cell": {"a": 5.087, "c": 8.172}, "sites": [["Ag", "3a", 0, 0, 0], ["N", "3a", 0, 0, 0.4203], ["O", "9b", 0.1423, 0.8577, 0.4179]], "relaxed_in": "r²SCAN", "starting_structure": "a calculated one from the Materials Project"}, "ground_state": {"method": "r²SCAN", "program": "dft", "energy_above_hull_meV_per_atom": 24, "magnetic_order": "none"}, "notes_on_the_results": {"notes": ["The bands are r²SCAN's, corrected by a fit to HSE06's own levels at 64 k-points. Near the edges the fit misses a point that is left out of it by about 1 meV, on average.", "The bands have a gap of 3.46 eV, against a gap of 2.05 eV in r²SCAN with spin–orbit coupling.", "Within 0.3 eV of their bottom, the conduction bands have minima at the zone-boundary point k = (0, 0, 1.5) (one valley). Here k is in the reciprocal axes of the conventional cell. Valleys with a barrier of under 15 meV between them count as one.", "The remaining notes are on the crystal's structure and ground state.", "The crystal lies 24 meV per atom above another structure of this formula, one from the Materials Project in space group Pbca."]}, "run_times": {"this_property": ["r²SCAN+SOC single point with band energies, 4 runs (5 atoms, 175 k-points): from 18 s (bands at 8 k-points) to 40 s (bands at 97 k-points) on 4 vCPUs (Intel Xeon), summing to 1.9 min.", "Gaussian-process model of a hybrid's correction to the bands, 3 runs: 1 to 2 s each on 4 vCPUs (AMD EPYC), summing to 5 s.", "HSE06+SOC single point with band energies, 2 runs (5 atoms, 108 k-points, light settings): 55 s (bands at 28 k-points) and 70 s (bands at 20 k-points) on 16 vCPUs (Intel Xeon).", "BoltzTraP2, band interpolation and Boltzmann transport (5 atoms, 10 bands, 150 irreducible k-points): 7 s on 4 vCPUs (AMD EPYC).", "BoltzTraP2, band interpolation and search for valleys (5 atoms, 10 bands, 150 irreducible k-points): 2 s on 4 vCPUs (AMD EPYC).", "Together these used 42 vCPU-minutes."]}}